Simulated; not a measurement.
{"formula": "GaAlSb2", "space_group": "I-42d", "property": "a calculation that gave no result", "of": {"calculation": "a search for hops corrected by DFT", "settings": {"ion": "Sb", "by": "interstitial", "charge": 0, "directions": 1}}, "method": {"name": "a search for hops corrected by DFT, for the crystal as relaxed in r²SCAN+rVV10", "program": "UPET 0.3.1, and the DFT code"}, "notes": ["The remaining notes are on the crystal's structure and ground state.", "Without spin–orbit coupling, a narrow gap in r²SCAN+rVV10 of a compound of Sb, Te, Hg or Tl can be too wide as well as too narrow.", "With spin–orbit coupling a gap in r²SCAN+rVV10 is usually too narrow, so it needn't be nearer the real one than the gap without."], "structure": {"cell": {"a": 6.141, "c": 12.228}, "sites": [["Ga", "4a", 0, 0, 0], ["Al", "4b", 0, 0, 0.5], ["Sb", "8d", 0.2476, 0.25, 0.125]], "relaxed_in": "r²SCAN+rVV10", "starting_structure": "a calculated one from the Alexandria database"}, "ground_state": {"method": "r²SCAN+rVV10", "program": "dft", "energy_above_hull_meV_per_atom": 3, "magnetic_order": "none"}, "notes_on_the_results": {"notes": ["No barrier is given for interstitial Sb in a neutral cell, since DFT didn't settle the saddle in 10 steps from the learned potential's structure. The search ran in the learned potential PET-MAD, in a supercell of 64 atoms that repeats every 12.3 Å, with the crystal's lattice held. The supercell is neutral, but its interstitial may pass charge to the crystal's bands, and a real one may be charged. As the potential relaxes it in this supercell, without DFT, the interstitial can rest in several forms. Form A is a pair of Sb atoms 2.75 Å apart that share one Sb site. Form B, which is 0.15 eV higher, is a pair of Sb atoms 2.74 Å apart that share one Sb site. Form C, which is 0.19 eV higher, is a pair of Sb atoms 2.75 Å apart that share one Sb site. Form D, which is 0.32 eV higher, is at (0.25, 0.26, 0.38), with 2 Al at 2.81 Å and 2 Ga at 2.86 Å. In r²SCAN+rVV10, form A is the lowest, and form D is 1.02 eV higher. Energies are counted from the interstitial's lowest form, and the potential's values, in the same supercell, are in brackets. Those values, all of the potential's other figures below and the lengths of the hops come from structures that the potential relaxed and DFT didn't. The interstitial's hop calculated in r²SCAN+rVV10 is one from form A to form D, in which 2 atoms move together, by 2.36 and 1.49 Å, with its saddle at 1.20 eV (0.44). DFT's steps broke off before they had settled the saddle at 1.20 eV, so that energy is only the last step's, and is no result. The potential's own energies, on structures that it relaxed and DFT didn't, give 0.44 eV in this supercell. Taken as they stand, DFT's give a path along a, or along a like direction in a separate row at 1.20 eV. That figure comes from a run that broke down, so it is no result. For such a defect a potential can be much farther from DFT than for a simple ion in a salt. In the supercell the potential has 0.44 eV for the saddle that limits its own easiest path, and on the same structures, with no atom moved, a second potential, PET-OMat, has 0.44 eV."]}, "run_times": {"this_calculation": ["The learned potential PET-MAD, relaxations and nudged elastic bands for an interstitial's hops, then single points of the smaller cell in PET-OMat (65 atoms, at least 31 paths, minima and saddles relaxed again with 321 atoms): 37 min on 16 vCPUs (AMD EPYC).", "The learned potential PET-MAD, finite-difference Hessian to precondition DFT's steps, 3 runs (65 atoms): 41 to 42 s each on 4 vCPUs (Intel Xeon), summing to 2.1 min.", "r²SCAN+rVV10 single point, 17 runs (65 atoms, 1 k-point, spin-polarised): 21 to 34 s each on 16 vCPUs (AMD EPYC), summing to 7.8 min.", "Together these used 12 vCPU-hours."]}}